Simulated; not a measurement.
{"formula": "HfZr2Ni2Pt2As4", "space_group": "Pm", "property": "Bader charges", "method": {"name": "r²SCAN, with Bader's analysis of the density", "program": "our DFT code", "known_error": "In our tests on over 100 crystals, our DFT code's and VASP's mean charges of an element differed by 0.01 e in the median, and by about 0.3 e at most, in perchlorates, where our DFT code's match a calculation with all the electrons."}, "notes": ["Sites are numbered by element in the order of the structure's list, and are given only where an element's atoms differ by 0.05 e or more.", "A Bader charge is not an oxidation state: in a salt it's usually smaller, and in an alloy it also counts how the atoms share the space.", "Our own script averages the atoms' charges, and gives any maximum of the density on a bond between two like atoms of a non-metal or metalloid to those atoms.", "Electrons between the atoms, as in an electride, count as an atom's unless the density has a maximum there.", "The values leave out spin–orbit coupling."], "values": {"mean_charges_e": {"Hf": 1.82, "Zr": 1.65, "Ni": -0.2, "Pt": -0.91, "As": -0.73}, "charges_of_unlike_sites_e": {"Pt1": -1.01, "Pt2": -0.81, "As1": -0.77, "As2": -0.97, "As3": -0.54, "As4": -0.62}, "mean_basin_volumes_Å3": {"Hf": 13.3, "Zr": 13.6, "Ni": 12.7, "Pt": 21.3, "As": 20.1}}, "structure": {"cell": {"a": 6.555, "b": 3.877, "c": 7.427, "beta": 90.03}, "sites": [["Hf", "1a", 0, 0, 0], ["Zr", "1b", 0.0676, 0.5, 0.6265], ["Zr", "1b", 0.5521, 0.5, 0.4977], ["Ni", "1a", 0.9178, 0, 0.3626], ["Ni", "1b", 0.1565, 0.5, 0.2568], ["Pt", "1a", 0.3551, 0, 0.7522], ["Pt", "1b", 0.6995, 0.5, 0.8898], ["As", "1a", 0.2797, 0, 0.4005], ["As", "1a", 0.7782, 0, 0.6644], ["As", "1b", 0.3059, 0.5, 0.9671], ["As", "1b", 0.787, 0.5, 0.2112]], "relaxed_in": "r²SCAN", "starting_structure": "a calculated one from the Open Quantum Materials Database"}, "ground_state": {"method": "r²SCAN", "program": "our DFT code", "energy_above_hull_meV_per_atom": 90, "magnetic_order": "none"}, "run_times": {"this_property": ["Our DFT code, r²SCAN single point with Bader charges (11 atoms, 448 k-points): 34 s on 16 vCPUs (AMD EPYC)."]}}